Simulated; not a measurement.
{"formula": "InCr5Se8", "space_group": "Cm", "property": "surface energy and band edges", "of": {"face": "(4 0 -1)", "terminations": ["Se, with Cr at 0.72 Å, Se at 1.42 Å, 2 Se at 1.63 Å, Cr at 2.28 Å and In at 2.48 Å beneath it as cut", "2 Se, with Cr at 0.68 Å and CrSe at 1.34 Å beneath it as cut"]}, "method": {"name": "r²SCAN on a slab, with HSE06 for the band edges that are marked so", "program": "dft", "known_error": "Magnets with a gap are untested, and on ten faces of other crystals ionisation energies were on average 0.8 eV too low in r²SCAN and 0.4 eV off in HSE06, and up to 1.7 and 1.1 too low."}, "notes": ["The slab was started in the crystal's magnetic order, and no other was tried at the face.", "The band edges given are the crystal's own.", "The surface stress is rough: in our test on one face of a metal, it went from 0.8 to 1.9 N/m with the mesh and the thickness.", "The moments are sizes, for each element's outermost atoms, however deep those lie. Each is within a sphere whose radius is about 0.4 of its atom's shortest bond, so a change in that bond at the face changes the value by that alone.", "The cut parts a slightly buckled plane of atoms, and a face that ends in the whole plane can have very different values.", "The cut breaks 7.5 Cr–Se (2.52 to 2.57 Å) and 3.0 In–Se (3.26 Å) bonds per nm², for the two new faces together.", "The slab's two sides differ, so its energy and stress are their means, and any pair of numbers is in the order of the terminations.", "The slab's atoms weren't shaken in DFT, so any distortion that orders the orbitals at the face may have been missed. In our tests with a U on six faces whose ions have a choice of orbitals, shaking lowered two surface energies, by 12 and 23%.", "The slab is bare and stoichiometric. A learned potential (PET-OMat) chose its cut and starting positions, from which r²SCAN relaxed it, with its middle held. A reconstruction may have been missed.", "The remaining notes are on the crystal's structure and ground state.", "r²SCAN can choose the wrong magnetic order, or give one to a crystal that really has none."], "caution": "Some of these results are doubtful; see the notes after them.", "values": {"mean_surface_energy_J_per_m2": 0.47, "ionisation_energy_eV": [5.58, 5.43], "electron_affinity_eV": [5.15, 4.99], "ionisation_energy_hse06_eV": [5.95, 5.72], "electron_affinity_hse06_eV": [5.05, 4.83], "work_function_eV": [5.4, 5.25], "mean_tensile_surface_stress_averaged_over_directions_N_per_m": 0.4, "outer_atoms_move_out_from_slab_middle_A": [{"Se": -0.12}, {"Se": -0.04}], "moment_within_spheres_of_topmost_atoms_μB": [{"Cr": 2.88}, {"Cr": 2.95}], "their_moment_within_spheres_in_the_crystal_μB": [{"Cr": 2.9}, {"Cr": 2.95}]}, "structure": {"cell": {"a": 19.065, "b": 3.656, "c": 9.079, "beta": 105.31}, "sites": [["In", "2a", 0, 0, 0], ["Cr", "2a", 0.1276, 0, 0.4666], ["Cr", "2a", 0.1737, 0, 0.8247], ["Cr", "2a", 0.4682, 0, 0.4909], ["Cr", "2a", 0.7649, 0, 0.1588], ["Cr", "2a", 0.8127, 0, 0.5198], ["Se", "2a", 0.045, 0, 0.6417], ["Se", "2a", 0.2318, 0, 0.3382], ["Se", "2a", 0.2973, 0, 0.0021], ["Se", "2a", 0.3867, 0, 0.6706], ["Se", "2a", 0.5531, 0, 0.314], ["Se", "2a", 0.6394, 0, 0.9819], ["Se", "2a", 0.7078, 0, 0.6492], ["Se", "2a", 0.8924, 0, 0.3397]], "relaxed_in": "r²SCAN", "starting_structure": "a guess, made by putting other elements into another crystal's structure, and relaxing or resizing it with learned potentials", "slab": {"atoms": 70, "thickness_A": 23.0, "surface_cell": {"a": 3.66, "b": 18.24, "gamma": 84.2}}}, "ground_state": {"method": "r²SCAN", "program": "dft", "energy_above_hull_meV_per_atom": 15, "magnetic_order": "ferromagnetic"}, "notes_on_the_results": {"notes": ["The slab has no gap. That may be because its faces have states of their own or charge passes between them, but also because its d or f electrons have filled other orbitals than in the crystal, so all its values are doubtful.", "HSE06 was run on a mesh that is coarse for a slab with no gap, so its band edges are less sure.", "Another cut of this face, which the learned potential puts about as low or lower, wasn't calculated to the end or failed a check.", "The remaining notes are on the crystal's structure and ground state.", "The gap depends on the magnetic order: on the k-points of the final runs in r²SCAN, an order with opposed spins at +3.2 meV per Cr has a gap about 0.4 eV wider than the given order's.", "Without a U, the gap in r²SCAN of a compound with moments on an open d shell can be several times too narrow."]}, "run_times": {"this_property": ["The learned potential PET-OMat, first guess at the structure, which DFT may not use (14 atoms): 8 s on 4 vCPUs (Intel Xeon).", "The learned potential PET-OMat, screening and relaxations of candidate slabs, 5 runs (at most 96 atoms): from 86 s (1 face) to 4.8 min (15 faces) on 16 vCPUs, summing to 11 min.", "r²SCAN single point, 27 runs (spin-polarised): from 33 s (14 atoms, 136 k-points) to 13 min (126 atoms, 8 k-points, cell with vacuum) on 16 vCPUs, summing to 2.2 h.", "r²SCAN single point, 4 runs (spin-polarised, cell with vacuum): from 10 min (126 atoms, 18 k-points) to 47 min (126 atoms, 30 k-points) on 32 vCPUs (Intel Xeon), summing to 96 min.", "r²SCAN relaxation in a fixed cell, 7 runs (spin-polarised, cell with vacuum): from 2.4 min (42 atoms, 20 k-points, 2 steps) to 8.8 min (84 atoms, 7 k-points, 5 steps) on 16 vCPUs, summing to 41 min.", "r²SCAN relaxation in a fixed cell (126 atoms, 8 k-points, spin-polarised, cell with vacuum, 11 steps): 9.4 min on 32 vCPUs (AMD EPYC).", "HSE06 single point with band energies, 2 runs (14 atoms, 36 k-points, bands at 6 k-points, spin-polarised): 1.7 to 2.3 min each on 16 vCPUs (AMD EPYC).", "PBEsol+U single point, 6 runs (14 atoms, 10 k-points, spin-polarised): 20 to 25 s each on 4 vCPUs (AMD EPYC), summing to 2.4 min.", "PBEsol+U search for the lowest filling of the orbitals (14 atoms, 10 k-points, spin-polarised, light settings): 24 s on 4 vCPUs (AMD EPYC).", "r²SCAN single point with band energies (14 atoms, 36 k-points, bands at 1 k-point, spin-polarised): 30 s on 4 vCPUs (AMD EPYC).", "r²SCAN single point with band energies (14 atoms, 80 k-points, bands at 1 k-point, spin-polarised): 23 s on 16 vCPUs (AMD EPYC).", "HSE06 single point (42 atoms, 12 k-points, spin-polarised, cell with vacuum): 18 min on 16 vCPUs (AMD EPYC).", "Together these used 111 vCPU-hours.", "These runs were for 8 cuts of its faces together."]}}